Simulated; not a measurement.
{"what": "The passage of one In atom through graphene with a single C vacancy, at 2% biaxial tension.", "series": ["Metals through graphene with a single C vacancy, at 2% biaxial tension (the metal changes)", "In through graphene with a single C vacancy, under biaxial tension (the strain changes)"], "method": "Plane-wave PAW DFT in our DFT code, with a smooth cutoff about 390 eV, Gaussian smearing of 0.05 eV, a dipole correction and a search for lower electronic states at each minimum and top. Structures, and every value that names no other method, are from r²SCAN+rVV10 on a shifted 2×2 k-mesh, at its own lattice constant. The values of HSE06+rVV10, rev-vdW-DF2, RPBE are single points at those structures, and not their own minima or saddles. HSE06's rVV10 has our DFT code's own fitted damping. RPBE has no dispersion. Each value under energies includes the change that r²SCAN+rVV10 gave on a shifted 4×4 k-mesh. The periodic cell is neutral, with one guest, and the sheet free-standing, with no substrate, metal film or field. Energies are static, with no zero-point or thermal terms, and with collinear spin and no spin–orbit coupling.", "search": "The learned potential PET-MAD-S 1.6 proposed the structures: it dropped the atom on up to ten spots of each face (or of one, where they're alike) and put it at 16 random places in the sheet, all within 2.3 Å of the defect's middle, and relaxed 8 ways through, of which 1 had its minima relaxed in DFT. The minima and tops given here were then relaxed in r²SCAN+rVV10, with every atom free and the cell fixed, the tops by a climbing elastic band. The atom was also dropped into the widest channel in r²SCAN+rVV10 itself. The path is the lowest over all those hops, which may be joined through copies by symmetry. Hops that looked far lower than the highest weren't climbed. No path was tried on which the atom stays behind in place of one of the sheet's, so a lower route may exist.", "lab_check": "The barriers are unchecked, as we found no measured one for a metal's passage through a known opening. Against related measurements, mostly on supported sheets or bulk crystals, r²SCAN+rVV10 missed two of our marks. Taking a top under the free atom's energy plus 0.3 eV as passable, it gave 4 of 5 reported outcomes (3 of them inferred with DFT's help), but not the only one that was blocked, Au at bilayer silica. For K on graphene it gave a binding 46% (0.46 eV) stronger, and a height just over 7% lower, than those on graphite, against marks of 25% and 7%. It met our marks on 6 bond lengths in graphene's holes (1.2% off on average; 4 are EXAFS fits of N-doped carbon powders) and on adatoms' sites and magnetism (5 of 6 right, but not Co's site).", "known_errors": "The search can miss a lower path or minimum. A second one, with other random starts and twice the effort, moved 5 of 58 random cases' barriers by over 0.1 eV: one down by 0.4 eV (53%), and four up by 8 to 14%. Another learned potential led DFT to a barrier over 0.1 eV lower in 2 of 27 (by 4 to 5%), and to such a deeper minimum in 1 of 28 (by 7% of its binding). Cells about twice as large moved 10 barriers by 0.05 eV on average (1.5% of their mean, but 45% of the smallest), and their binding energies by up to 7%, though the cases that depend most on the k-mesh weren't among them. In 4 cases VASP, on the same structures, differed by up to 0.02 eV in the barrier (at most 8%) and up to 0.13 eV in the binding energy (29% of that one).", "definitions": "A minimum counts if the guest has pulled none of the sheet's atoms from its place and lies within 3.1 Å of the defect's axis, or else only where no other was found. A landing is the lowest such one that an atom dropped from that side relaxed into, which can lie within the sheet, or at which the proposed paths stopped at over 0.5 Å from the middle on that side, if the way from there has the same top. A barrier is the path's top over that landing, so it leaves out the energy to get away again afterwards. The binding energy is the free atom's and the empty sheet's, less that of the deepest minimum that counts, which needn't lie on the path. A height is over the sheet's middle plane, as that lies about the atom. The solid metal is tetragonal In.", "empty_sheet": {"cell": "C71", "unstrained_lattice_constant_A": 2.455, "faces_are_alike": true, "widest_straight_channel_radius_to_the_nuclei_A": 1.55, "buckling_A": 0.01, "cell_moment_muB": {"r²SCAN+rVV10": 2.0, "HSE06+rVV10": 2.0, "rev-vdW-DF2": 2.0, "RPBE": 2.0}, "work_function_of_the_upper_face_eV": 4.54, "about": "This is the lowest form that was found from starts near the plain cut. One whose atoms have hopped to other sites could be lower.", "largest_move_as_the_opening_relaxed_A": 0.15}, "free_atom_moment_muB": {"r²SCAN+rVV10": 1.0, "HSE06+rVV10": 1.0, "rev-vdW-DF2": 1.0, "RPBE": 1.0}, "outcome": "In r²SCAN+rVV10 the cell's moment is 3 μB at the upper landing and 1 at the top, so the barrier assumes that the spin changes freely on the way.", "energies": {"barrier_from_above_eV": {"r²SCAN+rVV10": 2.92, "HSE06+rVV10": 2.44, "rev-vdW-DF2": 3.02, "RPBE": 3.34}, "binding_energy_eV": {"r²SCAN+rVV10": 2.91, "HSE06+rVV10": 3.04, "rev-vdW-DF2": 2.77, "RPBE": 2.13}, "top_over_the_free_atom_eV": {"r²SCAN+rVV10": 0.01, "HSE06+rVV10": -0.6, "rev-vdW-DF2": 0.25, "RPBE": 1.22}, "deepest_minimum_over_the_solid_metal_eV": {"r²SCAN+rVV10": -0.27}, "top_over_the_solid_metal_eV": {"r²SCAN+rVV10": 2.65}, "deepest_minimum_over_an_adatom_on_the_perfect_sheet_eV": {"r²SCAN+rVV10": -1.79, "HSE06+rVV10": -1.91, "rev-vdW-DF2": -1.65, "RPBE": -1.57}, "top_over_an_adatom_on_the_perfect_sheet_eV": {"r²SCAN+rVV10": 1.14, "HSE06+rVV10": 0.52, "rev-vdW-DF2": 1.37, "RPBE": 1.77}}, "agreement": {"barrier_from_above": "The 4 functionals span 0.90 eV (31% of r²SCAN+rVV10's value), and agree on the sign.", "binding_energy": "The 4 functionals span 0.91 eV (31% of r²SCAN+rVV10's value), and agree on the sign.", "top_over_the_free_atom": "The 4 functionals span 1.82 eV, and differ in sign."}, "rates": {"about": "log₁₀ of the passages a second of an atom at the upper landing, by Arrhenius's law with an assumed, and not calculated, attempt frequency of 10¹³ per second. It leaves out getting away on the far side, and the atom's leaving by easier ways.", "at_100_C": {"r²SCAN+rVV10": -26.4, "HSE06+rVV10": -20.0, "rev-vdW-DF2": -27.8, "RPBE": -32.1, "spread_in_decades": 12.2}, "at_400_C": {"r²SCAN+rVV10": -8.9, "HSE06+rVV10": -5.3, "rev-vdW-DF2": -9.6, "RPBE": -12.0, "spread_in_decades": 6.7}}, "landing_from_above": {"height_A": 1.93, "nearest_neighbours_A": {"C": [2.44, 2.44, 2.44]}, "guest_hirshfeld_moment_muB": 0.27, "guest_bader_charge_e": 0.64, "largest_move_of_a_sheet_atom_A": 0.13, "cell_moment_muB": {"r²SCAN+rVV10": 3.0, "HSE06+rVV10": 3.0, "rev-vdW-DF2": 3.0, "RPBE": 3.0}, "work_function_of_the_upper_face_eV": 4.45}, "top_of_the_path": {"height_A": 0.06, "nearest_neighbours_A": {"C": [1.91, 1.91, 1.91]}, "guest_hirshfeld_moment_muB": 0.06, "guest_bader_charge_e": 1.27, "largest_move_of_a_sheet_atom_A": 0.7, "cell_moment_muB": {"r²SCAN+rVV10": 1.0, "HSE06+rVV10": 1.0, "rev-vdW-DF2": 0.94, "RPBE": 0.99}, "work_function_of_the_upper_face_eV": 4.49, "energy_of_bending_the_sheet_alone_eV": 2.9}, "path": {"about": "From above to below, in r²SCAN+rVV10, without the finer mesh. Energies count from the landing from above, and the images' include the smearing's entropy.", "steps": [{"minimum_eV": 0.0, "height_A": 1.93, "nearest_neighbours_A": {"C": [2.44, 2.44, 2.44]}}, {"hop": "climbed", "top_eV": 0.28, "images_height_A": [1.93, 1.94, 1.89, 1.75, 1.66], "images_eV": [0.0, 0.01, 0.06, 0.28, 0.26], "images_cell_moment_muB": [3.0, 3.0, 3.0, 1.0, 1.0]}, {"minimum_eV": 0.26, "height_A": 1.66, "nearest_neighbours_A": {"C": [2.16, 2.18, 2.27]}}, {"hop": "climbed", "top_eV": 2.92, "images_height_A": [1.66, 1.93, 1.21, 0.06, -1.09, -1.91, -1.66], "images_eV": [0.26, 0.0, 1.22, 2.92, 1.28, 0.08, 0.26], "images_cell_moment_muB": [1.0, 3.0, 1.0, 1.0, 1.0, 3.0, 1.0], "its_dips_relaxed": [{"minimum_eV": 0.0, "height_A": 1.93, "nearest_neighbours_A": {"C": [2.44, 2.44, 2.44]}}, {"minimum_eV": 0.0, "height_A": -1.93, "nearest_neighbours_A": {"C": [2.44, 2.44, 2.44]}}]}, {"minimum_eV": 0.26, "height_A": -1.66, "nearest_neighbours_A": {"C": [2.16, 2.18, 2.27]}}, {"hop": "a copy of another by symmetry", "top_eV": 0.28, "images_height_A": [-1.66, -1.75, -1.89, -1.94, -1.93], "images_eV": [0.26, 0.28, 0.06, 0.01, 0.0], "images_cell_moment_muB": [1.0, 1.0, 3.0, 3.0, 3.0]}, {"minimum_eV": 0.0, "height_A": -1.93, "nearest_neighbours_A": {"C": [2.44, 2.44, 2.44]}}], "crosses_this_far_from_the_axis_A": 0.0}, "structures": {"about": "Cartesian positions in Å, from r²SCAN+rVV10, of the guest and of 24 of the sheet's atoms about its way.", "cell": [[15.023, 0.0, 0.0], [-7.512, 13.01, 0.0], [0.0, 0.0, 14.0]], "empty": ["C 1.31 -0.76 0.00", "C -1.23 2.18 0.00", "C 0.05 1.59 0.00", "C -1.24 3.63 0.00", "C 1.23 -2.16 0.00", "C 2.50 -2.89 0.00", "C 2.49 0.01 0.00", "C 3.75 -0.72 0.00", "C 1.28 2.21 0.00", "C 2.52 1.47 0.00", "C 0.01 4.36 0.00", "C 1.27 3.66 0.00", "C 3.75 -2.16 0.00", "C 3.76 2.17 0.00", "C -3.77 -0.74 0.00", "C -3.77 -2.18 0.00", "C -2.53 -2.93 0.00", "C -2.50 -0.02 0.00", "C -1.35 -0.83 0.00", "C -3.74 2.16 0.00", "C -2.49 1.44 0.00", "C 0.00 -4.34 0.00", "C -1.28 -2.21 0.00", "C -0.01 -2.92 0.00"], "landing_from_above": ["In 0.00 0.00 1.99", "C 1.36 -0.78 0.12", "C -1.26 2.20 0.04", "C 0.00 1.57 0.12", "C -1.26 3.64 0.00", "C 1.27 -2.19 0.04", "C 2.52 -2.91 0.00", "C 2.53 -0.01 0.04", "C 3.78 -0.73 0.00", "C 1.26 2.20 0.04", "C 2.52 1.45 0.03", "C 0.00 4.35 -0.01", "C 1.26 3.64 0.00", "C 3.77 -2.18 -0.01", "C 3.76 2.17 0.01", "C -3.78 -0.73 0.00", "C -3.77 -2.18 -0.01", "C -2.52 -2.91 0.00", "C -2.53 -0.01 0.04", "C -1.36 -0.78 0.12", "C -3.76 2.17 0.01", "C -2.52 1.45 0.03", "C 0.00 -4.34 0.00", "C -1.27 -2.19 0.04", "C 0.00 -2.90 0.03"], "top_of_the_path": ["In 0.00 0.02 -0.01", "C 1.61 -0.87 -0.51", "C -1.28 2.29 0.31", "C 0.00 1.81 0.66", "C -1.28 3.70 0.13", "C 1.37 -2.25 -0.40", "C 2.58 -2.96 -0.17", "C 2.66 -0.04 -0.12", "C 3.87 -0.75 -0.01", "C 1.28 2.29 0.31", "C 2.54 1.46 0.11", "C 0.00 4.39 0.12", "C 1.28 3.70 0.13", "C 3.81 -2.20 -0.06", "C 3.77 2.17 0.09", "C -3.87 -0.75 -0.01", "C -3.81 -2.20 -0.06", "C -2.58 -2.96 -0.17", "C -2.66 -0.04 -0.12", "C -1.61 -0.87 -0.52", "C -3.77 2.17 0.09", "C -2.54 1.46 0.11", "C 0.00 -4.33 -0.21", "C -1.37 -2.25 -0.40", "C 0.00 -2.91 -0.39"]}, "run_times": ["relaxation with r²SCAN+rVV10 in our DFT code (2 atoms): 4 s on 8 vCPUs (AMD EPYC).", "starting structures, relaxed by the learned potential PET-MAD-S 1.6 (71 atoms): 61 s on 4 vCPUs (AMD EPYC).", "r²SCAN+rVV10 relaxations in our DFT code, with searches for lower electronic states, 19 runs (71 to 72 atoms): 132 to 906 s each on 16 vCPUs (AMD EPYC, AMD EPYC 9755, Intel Xeon).", "a search for resting places and paths, by the learned potential PET-MAD-S 1.6 (72 atoms): 301 s on 8 vCPUs (Intel Xeon).", "r²SCAN+rVV10 climbing elastic band in our DFT code, with a search for lower electronic states at its top, 2 runs (72 atoms): 1,092 to 1,108 s each on 16 vCPUs (AMD EPYC, Intel Xeon).", "single points in our DFT code, with searches for lower electronic states, by r²SCAN+rVV10, rev-vdW-DF2, RPBE, 4 runs (1 to 72 atoms): 323 to 636 s each on 16 vCPUs (AMD EPYC, AMD EPYC 9755).", "HSE06+rVV10 single point in our DFT code, started from r²SCAN+rVV10's, with searches for lower electronic states, 2 runs (72 atoms): 43 to 49 s each on one H100.", "single points in our DFT code, with searches for lower electronic states, by r²SCAN+rVV10 (71 atoms): 160 s on 16 vCPUs (AMD EPYC 9755).", "HSE06+rVV10 single point in our DFT code, started from r²SCAN+rVV10's, with searches for lower electronic states, 2 runs (1 to 71 atoms): 23 to 27 s each on one H200.", "r²SCAN+rVV10 relaxation of the solid metal in our DFT code (1 atoms): 24 s on 8 vCPUs (AMD EPYC)."]}